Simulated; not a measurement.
{"formula": "HgCl", "space_group": "I4/mmm", "property": "relaxed structure and ground state", "method": {"name": "BEEF-vdW", "program": "VASP 6.6.1", "in_general": "The crystal is relaxed with density functional theory in VASP, a plane-wave PAW code, using BEEF-vdW, a nonlocal van der Waals functional that was trained on molecules, solids and surfaces, with spin. DFT starts from a learned potential's guess (PET-MAD or PET-OMat) where that lies near the starting structure, and from the starting structure too where the guess goes far. A few collinear magnetic orders are tried wherever a moment survives, and the relaxation keeps the starting symmetry unless such an order lowers it. All this is at 0 K, for perfectly ordered crystals, without zero-point energy, spin–orbit coupling or a Hubbard U. VASP gives the energies, forces and stresses, and our own optimiser moves the atoms and the cell, with the stress corrected for the finite cutoff."}, "structure": {"cell": {"a": 4.879, "c": 11.194}, "sites": [["Hg", "4e", 0, 0, 0.1172], ["Cl", "4e", 0, 0, 0.3363]], "relaxed_in": "BEEF-vdW", "starting_structure": "a measured one from the Crystallography Open Database", "before_relaxation": {"space_group": "I4/mmm", "cell": {"a": 4.479, "c": 10.905}, "sites": [["Hg", "4e", 0, 0, 0.119], ["Cl", "4e", 0, 0, 0.3356]]}}, "values": {"volume_Å3_per_atom": 33.31, "density_g_per_cm3": 5.88, "formation_energy_eV_per_atom": -0.577, "band_gap_eV": 2.81, "least_direct_gap_eV": 3.14, "magnetic_order": "none"}, "measured": ["Measured at an unlisted temperature: a = 4.479 Å and c = 10.905 Å (Calos et al., Zeitschrift für Kristallographie 187, 305, 1989; COD 9008395). The relaxed volume is 21.8% larger. In the measured cell, the relaxed fractional coordinates put every atom within 0.02 Å of its measured place."], "notes_on_the_results": {"notes": ["Relaxed HgCl: space group I4/mmm, 4 atoms in the primitive cell, 33.31 Å³ per atom, 5.88 g/cm³", "Neighbours: Hg has 1 Cl at 2.45 Å and 1 Hg at 2.62 Å (Cl–Hg–Hg 180°) [4 more Cl at 3.49 Å]. Cl has 1 Hg at 2.45 Å.", "The strongest bonds, judged by their lengths, form separate Hg₂Cl₂ groups, and the shortest contact between those is Hg–Cl at 3.49 Å.", "Formation energy: −0.577 eV per atom, from fcc Hg (space group Fm-3m, not its usual form; BEEF-vdW hardly binds mercury, so this is a much expanded insulator, and not the metal) and Cl₂ molecules.", "Magnetism: no moments survive from a start with parallel spins.", "Band gap (BEEF-vdW): 2.81 eV, indirect, from the zone-boundary point k = (0.5, 0, 0.5) to a point near k = (0, 0, 0.67). The least direct gap is 3.14 eV, at a point near k = (0.03, 0, 0.75). Here k is in the reciprocal axes of the conventional cell."]}, "run_times": {"this_calculation": ["VASP, BEEF-vdW single point (4 atoms, 36 k-points, spin-polarised, light settings): 29 s on 16 vCPUs (Intel Xeon).", "The learned potential PET-OMat, finite-difference Hessian to precondition DFT's relaxation, 2 runs (4 atoms): 10 to 12 s each on 4 vCPUs (AMD EPYC).", "VASP, BEEF-vdW relaxation, 2 runs (4 atoms): 55 s (147 k-points, 3 steps) and 88 s (36 k-points, 5 steps) on 16 vCPUs (AMD EPYC).", "VASP, BEEF-vdW single point with band energies (4 atoms, 75 k-points, bands at 115 k-points): 48 s on 16 vCPUs (AMD EPYC).", "Together these used 60 vCPU-minutes."]}}